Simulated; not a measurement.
{"formula": "MnTiN2", "space_group": "I4_1/amd", "property": "magnetic ground state among collinear orders", "method": {"name": "r²SCAN", "program": "dft", "known_error": "On metals of V to Ni other than oxides and halides in our tests, it told rightly whether a magnet has a net moment or is an antiferromagnet in 82 of 96, made strong magnets' net moments 14% too large on average, and gave moments to 13 of 22 that have no magnetic order. Its competing phases and elements may have used any of our builds. Put on one zero, their energies agreed within 0.13 meV per atom in nine of ten, but about one magnetic run in fifty ended in another state."}, "notes": ["The moments are spins alone, and a site's is that within a sphere whose radius is about 0.4 of its atom's shortest bond.", "Moments that are too large can reverse the polarisation's sign, as they do in iron.", "In our tests r²SCAN made most magnetic metals' net moments too large, a few by over half. A weak moment can be several times too large, and even a large one may not be real."], "caution": "Some of these results are doubtful; see the notes after them.", "structure": {"origin_choice": 2, "cell": {"a": 4.181, "c": 8.744}, "sites": [["Mn", "4a", 0, 0.75, 0.125], ["Ti", "4b", 0, 0.25, 0.375], ["N", "8e", 0, 0.25, 0.1315]], "relaxed_in": "r²SCAN", "starting_structure": "a calculated one from the Alexandria database"}, "values": {"magnetic_order": "ferromagnetic", "kind_of_order_is_decided_in_this_method": true, "net_moment_μB_per_formula_unit": 3.7, "magnetisation_T": 1.13, "site_moments_μB": {"Mn": 3.45, "Ti": -0.15, "N": 0.05}, "spin_polarisation_at_fermi_level_percent": -13, "list_of_orders": [{"order": "parallel spins", "energy_meV_per_magnetic_atom": 0}, {"order": "spins opposed in half of the Mn–Mn pairs at 3.02 Å and none at 4.18 Å", "energy_meV_per_magnetic_atom": 9.4}, {"order": "spins opposed in all of the Mn–Mn pairs at 3.02 Å and none at 4.18 Å", "energy_meV_per_magnetic_atom": 13.2}, {"order": "spins opposed in 3/4 of the Mn–Mn pairs at 3.02 Å and half at 4.18 Å", "energy_meV_per_magnetic_atom": 123}, {"order": "spins opposed in half of the Mn–Mn pairs at 3.02 Å and all at 4.18 Å", "energy_meV_per_magnetic_atom": 299}]}, "ground_state": {"method": "r²SCAN", "program": "dft", "energy_above_hull_meV_per_atom": 30}, "notes_on_the_results": {"notes": ["By their coarse meshes of k-points, the list's energies can be several meV off.", "The polarisation is averaged over about 0.1 eV, and is negative since it favours the minority spin.", "The pairs that N bridges at over 140° are Mn–N–Mn at 4.18 Å (177°), all parallel; Ti–N–Ti at 4.18 Å (177°), all parallel; and Mn–N–Ti at 4.37 Å (180°), all opposed.", "This is the lowest state found from seven collinear starts. The list's distances and energies, per Mn, are from rougher runs with fewer k-points, on the structure relaxed from parallel spins. With the two compared states relaxed and with the full k-points, the best other state lies 9.4 meV per Mn higher. The list leaves out further states, from +127 up."]}}